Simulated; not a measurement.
{"series": "The resistance of grain boundaries in W (bcc): the misorientation of the (113) twin, on other planes through [1-10]", "what_changes": "the plane's inclination to (113). A member keeps its usual name, which may be another description of the same boundary.", "about": "These values are gathered from the members' own records, and the series may have further members that aren't given here. A pair of members is compared in the methods that have both. The methods disagree on it if two put it in opposite orders, each by more than any stated margin, and it's otherwise too close to tell if one is within that margin. Signs are counted likewise. A percentage is null where the mean size is within the margin. Agreement between methods doesn't show that they're right.", "quantities": [{"quantity": "the specific resistance at 300 K, in fΩ m²", "methods_and_checks": ["Landauer transmission from plane-wave DFT, in r²SCAN, PBEsol, LAK (the meta-GGA of Lebeda, Aschebrock and Kümmel) and PBEsol+SOC (with spin–orbit coupling), across one flat, ordered boundary that r²SCAN relaxed from potentials' proposals. The resistance leaves out the perfect crystals' ballistic one. This method missed its lab check. As a share of what measured polycrystals show for each boundary crossed, which is itself uncertain by up to twofold, the median resistance of clean coincidence boundaries was about 90% in Al, 20% in Cu and 20% in Ni. Against less certain measurements it was about 50% in Au and 80% in Mo. Aluminium's coherent twin resisted 9 times as much as in its one measurement, in each of two programs. Earlier studies by this method missed too, as real boundaries in bulk metals resisted more than the calculated ones."], "members": [{"member": "Σ11 (113)[1-10] symmetric tilt boundary, at 0°", "note": "In LAK: the program didn't reach its target for the k-points.", "r²SCAN": 1.34, "PBEsol": 1.24, "LAK": 1.48, "PBEsol+SOC": 1.53}, {"member": "Σ11 (7 7 10)/(1 1 14)[1-10] asymmetric tilt boundary, at 19.5°", "note": "In the transmission's longer slab r²SCAN leaves a force of 0.14 eV/Å on a relaxed atom.", "r²SCAN": 1.73, "PBEsol": 1.54, "LAK": 2.09, "PBEsol+SOC": 1.84}, {"member": "Σ11 (554)/(-1-18)[1-10] asymmetric tilt boundary, at 35.3°", "note": "In the transmission's longer slab r²SCAN leaves a force of 0.12 eV/Å on a relaxed atom.", "r²SCAN": 1.91, "PBEsol": 1.71, "LAK": 2.28, "PBEsol+SOC": 2.0}, {"member": "Σ11 (441)/(-2-25)[1-10] asymmetric tilt boundary, at 54.7°", "note": "In the transmission's longer slab r²SCAN leaves a force of 0.15 eV/Å on a relaxed atom.", "r²SCAN": 1.81, "PBEsol": 1.6, "LAK": 2.2, "PBEsol+SOC": 1.97}, {"member": "Σ11 (110)/(-7 -7 12)[1-10] asymmetric tilt boundary, at 64.8°", "note": "In the transmission's longer slab r²SCAN leaves a force of 0.14 eV/Å on a relaxed atom.", "r²SCAN": 2.04, "PBEsol": 1.75, "LAK": 2.68, "PBEsol+SOC": 2.02}, {"member": "Σ11 (332)[1-10] symmetric tilt boundary, at 90°", "note": "In the transmission's longer slab r²SCAN leaves a force of 0.16 eV/Å on a relaxed atom.", "r²SCAN": 1.74, "PBEsol": 1.53, "LAK": 2.24, "PBEsol+SOC": 1.96}], "agreement": {"margin": 0.02, "all methods": {"on_each_member's_sign": {"agree": 6, "disagree": 0}, "on_each_pair's_order": {"agree": 12, "disagree": 1, "too_close_to_tell": 2}}, "PBEsol against r²SCAN": {"on_each_member's_sign": {"agree": 6, "disagree": 0}, "on_each_pair's_order": {"agree": 14, "disagree": 0, "too_close_to_tell": 1}, "mean_difference": -0.2, "mean_absolute_difference_as_percent_of_the_mean_size": 11.4, "mean_absolute_difference_in_changes_between_members_as_percent_of_their_mean_size": 24.8}, "LAK against r²SCAN": {"on_each_member's_sign": {"agree": 6, "disagree": 0}, "on_each_pair's_order": {"agree": 13, "disagree": 1, "too_close_to_tell": 1}, "mean_difference": 0.4, "mean_absolute_difference_as_percent_of_the_mean_size": 22.7, "mean_absolute_difference_in_changes_between_members_as_percent_of_their_mean_size": 71.5}, "PBEsol+SOC against r²SCAN": {"on_each_member's_sign": {"agree": 6, "disagree": 0}, "on_each_pair's_order": {"agree": 12, "disagree": 0, "too_close_to_tell": 3}, "mean_difference": 0.125, "mean_absolute_difference_as_percent_of_the_mean_size": 7.5, "mean_absolute_difference_in_changes_between_members_as_percent_of_their_mean_size": 37.7}}}]}